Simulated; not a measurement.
{"formula": "Cu2ZnSnSe3S", "space_group": "P1", "property": "infrared spectrum", "method": {"name": "r²SCAN, from the harmonic vibrations at Γ and the Born charges", "program": "dft", "known_error": "In our tests of r²SCAN on 200 measured infrared and Raman lines of 41 crystals, half of the frequencies were within 1.6% and nine in ten within 7%, soft ones worst, but no intensity was compared with a measurement."}, "notes": ["By symmetry, the optical modes are 21A, seen in both Raman and infrared spectra.", "The remaining notes are on the crystal's structure and ground state.", "The ground state's two gaps alone don't show whether spin–orbit coupling has inverted the bands.", "r²SCAN puts Cu's and Ag's filled d levels too high, so such a compound's gap is typically 0.6 to 1.1 eV too narrow, and can close."], "caution": "Some of these results are doubtful; see the notes after them.", "values": {"infrared_active_lines": 21, "strongest_line_cm-1": null}, "structure": {"cell": {"a": 5.624, "b": 5.628, "c": 6.874, "alpha": 114.06, "beta": 113.92, "gamma": 90.15}, "sites": [["Cu", "1a", 0, 0, 0], ["Cu", "1a", 0.2948, 0.7635, 0.5278], ["Zn", "1a", 0.5274, 0.4821, 0.0081], ["Sn", "1a", 0.7695, 0.2396, 0.5152], ["Se", "1a", 0.1619, 0.6408, 0.775], ["Se", "1a", 0.3737, 0.3729, 0.254], ["Se", "1a", 0.9129, 0.8533, 0.2542], ["S", "1a", 0.6445, 0.1124, 0.771]], "relaxed_in": "r²SCAN", "starting_structure": "a calculated one from the Materials Project"}, "ground_state": {"method": "r²SCAN", "program": "dft", "energy_above_hull_meV_per_atom": 16, "magnetic_order": "none"}, "notes_on_the_results": {"notes": ["In r²SCAN the least direct gap is only 0.19 eV, which is too small for us to rely on the response to a field. So the spectrum's numbers are only as calculated, and none but the number of lines counts as a value.", "Of the other modes, the infrared spectrum allows those at 66, 78, 83, 88, 89, 138, 144, 162, 186, 197 and 280 cm⁻¹.", "The Born charges, as means over directions and each element's atoms, are 0.97 for Cu, 2.14 for Zn, 3.04 for Sn, −1.71 for Se and −1.99 for S.", "The highest longitudinal wave lies at 320 cm⁻¹.", "The lines are at their harmonic, transverse frequencies. Stability away from Γ wasn't calculated. Only some are described one by one, mostly the strongest. Intensities are areas, averaged over directions and for a mole of the formula as it's written. A relative one has the largest as 100. Only the main shares of the kinetic energy are given. A line with no motion named may still stretch bonds.", "Spin–orbit coupling may invert the bands, and these values, which leave it out, could then be far off."]}, "run_times": {"this_property": ["r²SCAN DFPT Γ-point phonons, permittivity and Born charges with their ground state (8 atoms, 294 k-points, 1,440-point k-mesh for the field's response in a reduced basis): 73 min on 16 vCPUs (Intel Xeon)."]}}